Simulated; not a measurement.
{"formula": "Sr4PdZn", "space_group": "C2/c", "property": "relaxed structure and formation energy", "method": {"name": "r²SCAN", "program": "dft", "known_error": "On alloys and other crystals with few anions or none in our tests, it missed measured formation enthalpies by 0.05 eV per atom and volumes by 1.5% on average. Its competing phases and elements may have used any of our builds. Put on one zero, their energies agreed within 0.13 meV per atom in nine of ten, but about one magnetic run in fifty ended in another state."}, "notes": ["A learned potential took the relaxation's first steps, and DFT finished it. No distortion of lower symmetry was looked for, except any that an order of spins or orbitals brings, so the crystal may be unstable against one.", "The hull is built from a list of measured and predicted phases of these elements, in the same method. Most of those were relaxed by a learned potential and then loosely by DFT, which in a few left the potential's cell as it was.", "In our tests the cohesive energies of 22 transition metals missed by 0.4 eV per atom on average, and a compound carries its elements' errors in proportion.", "The states at the Fermi level are averaged over about 0.1 eV.", "A label such as Sr1 counts that element's sites, in the structure's order.", "The formation energy is relative to fcc Sr (ferromagnetic in r²SCAN, unlike the real metal; the moments lower that metal by about 8 meV per Sr atom), fcc Pd (ferromagnetic in r²SCAN, unlike the real metal; the moments lower that metal by about 10 meV per Pd atom) and hcp Zn.", "Our list of phases has no other structure of this formula, so none was compared.", "r²SCAN can give a metal moments that are too large, or that the real one lacks, and can choose the wrong order."], "caution": "Some of these results are doubtful; see the notes after them.", "values": {"formation_energy_eV_per_atom": -0.245, "energy_above_hull_meV_per_atom": 67, "cohesive_energy_eV_per_atom": 2.37, "band_gap_eV": 0.0, "states_at_fermi_level_per_eV_per_atom": 0.72, "unenhanced_sommerfeld_coefficient_mJ_per_K2_per_mol_of_atoms": 1.7, "density_g_per_cm3": 3.91, "volume_Å3_per_atom": 37.01, "magnetic_order": "ferromagnetic", "kind_of_order_is_decided_in_this_method": false, "net_moment_μB_per_formula_unit": 0.41, "dimensions_of_bonding": 3, "is_polar": false, "nearest_neighbours_Å": {"Sr–Pd": 3.1, "Sr–Zn": 3.24}, "neighbours": {"Sr1": "2 Pd at 3.23 and 3.46 Å, 2 Zn at 3.44 and 3.46 Å and 6 Sr at 3.81 to 4.27 Å", "Sr2": "2 Pd at 3.10 and 3.45 Å, 2 Zn at 3.24 and 3.28 Å and 7 Sr at 3.76 to 4.11 Å", "Pd": "8 Sr at 3.10 to 3.46 Å", "Zn": "8 Sr at 3.24 to 3.46 Å"}, "shortest_distances_of_other_pairs_Å": {"Zn–Zn": 3.69}, "lowest_mixture_of_other_formulas": [{"formula": "Sr6Pd", "space_group": "Pnma", "share_of_atoms": 0.467, "formation_energy_eV_per_atom": -0.217, "structure_is_from": "Alexandria"}, {"formula": "Sr4PdZn3", "space_group": "Pmm2", "share_of_atoms": 0.267, "formation_energy_eV_per_atom": -0.331, "structure_is_from": "Alexandria"}, {"formula": "Sr2PdZn", "space_group": "Amm2", "share_of_atoms": 0.267, "formation_energy_eV_per_atom": -0.461, "structure_is_from": "our own calculations"}], "energy_above_that_mixture_meV_per_atom": 67}, "structure": {"cell": {"a": 10.223, "b": 14.755, "c": 7.37, "beta": 126.97}, "sites": [["Sr", "8f", 0.1414, 0.1813, 0.1077], ["Sr", "8f", 0.1888, 0.4406, 0.2418], ["Pd", "4e", 0, 0.6325, 0.25], ["Zn", "4e", 0, 0.0041, 0.25]], "relaxed_in": "r²SCAN", "before_relaxation": {"source": "a calculated one from the Alexandria database", "space_group": "C2/c", "cell": {"a": 10.261, "b": 14.869, "c": 7.293, "beta": 126.52}, "sites": [["Sr", "8f", 0.1415, 0.1832, 0.1086], ["Sr", "8f", 0.1881, 0.4408, 0.2445], ["Pd", "4e", 0, 0.6326, 0.25], ["Zn", "4e", 0, 0.0038, 0.25]]}}, "notes_on_the_results": {"notes": ["The magnetic order is undecided, since the runs disagree on how the lowest states rank."]}, "run_times": {"relaxation_and_ground_state": ["The learned potential PET-MAD, first guess at the structure, which DFT may not use (12 atoms): 15 s on 4 vCPUs (Intel Xeon).", "r²SCAN single point, 2 runs (12 atoms): 16 s (80 k-points, light settings) and 41 s (24 k-points, spin-polarised) on 4 vCPUs (AMD EPYC).", "r²SCAN single point, 12 runs (spin-polarised, light settings): from 19 s (12 atoms, 80 k-points) to 3.4 min (24 atoms, 48 k-points) on 16 vCPUs (AMD EPYC), summing to 15 min.", "r²SCAN relaxation, 7 runs: from 23 s (12 atoms, 90 k-points, 5 steps) to 13 min (24 atoms, 126 k-points, spin-polarised, 15 steps) on 16 vCPUs (AMD EPYC), summing to 31 min.", "r²SCAN single point with band energies (12 atoms, 252 k-points, bands at 145 k-points, spin-polarised): 79 s on 16 vCPUs (AMD EPYC).", "Together these used 13 vCPU-hours."]}}